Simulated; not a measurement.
{"layers_of": "NO", "formula": "NO", "series": "Only the coverage changes.", "face": "θ-CuAl₂(001)", "about": "Part of a network of reactions for the thermal atomic layer deposition of CuAl2 on itself. The slab was cut from the crystal at rev-vdW-DF2's lattice (a = 6.044, c = 4.870 Å), and is 7.1 Å thick, with its lowest 55% of atoms held and Al outermost. In rev-vdW-DF2 it had the lowest surface energy of 29 endings of 9 low-index faces that aren't polar, each in its smallest cell, at chemical potentials midway between those of the film's equilibria with its two neighbouring solids. In rev-vdW-DF2's tests of this slab with Cl, CO and an adatom, a finer k-mesh than the energies' moved an energy of adsorption by up to 0.07 eV (5.8%), a wider cell (where the site was the same) by 0.02 eV (1.8%), and more held layers by 0.10 eV (8.0%), where the percentages are of those energies' mean size. The film is taken to be this form of the crystal, though it may grow in another, or be amorphous.", "method": "Plane-wave PAW DFT in our DFT code. rev-vdW-DF2 made the structures and vibrations, from starts that learned potentials proposed, and r²SCAN+rVV10, optB88-vdW and RPBE are single points on those structures. optB88-vdW is close kin to rev-vdW-DF2, so their agreement shows little. RPBE has no dispersion, so it binds large fragments too weakly, to the slab and to each other. A star marks what is adsorbed. Energies are electronic, with no zero-point energy unless they say so. PET-MAD ran with D3 dispersion. The slab is Al64Cu24, with its lowest 48 atoms held, in a cell of 1.46 nm² by 22.5 Å, with a dipole correction. Its k-mesh is 3×3 for structures and 3×3 for energies, which are extrapolated from a Gaussian smearing of 0.2 eV. Each energy had a search for lower electronic states. rev-vdW-DF2's also tested for a magnet, and the other methods have spin only where it found one. Each layer is the lowest that was found with every copy whole and touching the slab, and with no atom of the slab over about 1.8 Å from its site. It has to repeat with the cell, so an order that doesn't fit is missed. Copies may not come within bonding distance, of about 1.25 single bonds, except by metal, Si or B atoms, or as bare P. Nothing here tests a layer against breaking up, or against a compound of the film.", "known_errors": ["Against 9 binding energies of H, O and small molecules on Ru, Rh and Ir, derived from measurements, the mean absolute error was 0.33 eV (29% of the mean size) in rev-vdW-DF2, 0.49 (43%) in r²SCAN+rVV10, 0.33 (29%) in optB88-vdW and 0.29 (25%) in RPBE. In rev-vdW-DF2, all of them were too strong. RPBE's error is mostly that of NH₃ and two alkanes, which it binds too weakly or not at all. In rev-vdW-DF2, 7 differences between them of over 0.2 eV (0.61 on average) were 25% off, and 100% had the right sign. So rev-vdW-DF2 missed our pass mark (0.2 eV and 25%, with differences under 50% off and 85% right in sign). Trends between faces are barely tested. No measured case had a halogen, a precursor or a large ligand, or was on Mo or a compound.", "Against the 7 densest layers seen in vacuum on Ru and Rh, the mean absolute error was 0.10 of a layer (17% of the mean size) in rev-vdW-DF2, 0.14 (23%) in r²SCAN+rVV10, 0.10 (17%) in optB88-vdW and 0.08 (14%) in RPBE. Ours end where one more molecule binds by under 30 kT, partly at assumed temperatures, and Cl's and Br's were 56% and 31% too dense in rev-vdW-DF2, though slow sticking may limit the measured ones. Against 2 measured falls of binding with coverage on Ru, the mean absolute error was 0.18 eV (41% of the mean size) in rev-vdW-DF2, 0.15 (34%) in r²SCAN+rVV10, 0.18 (40%) in optB88-vdW and 0.07 (16%) in RPBE. So rev-vdW-DF2 met our pass mark (20% in the layers, and 0.2 eV and 50% in the falls). No measured case was of a large ligand, or on Mo or a compound.", "For 42 random fragments and faces, a search twice as long from another seed differed by 0.010 eV a copy on average over 216 counts (4% of their mean change with coverage), and 0.24 at worst, where no atom of the slab had moved by over 0.8 Å. Where one had, it was 0.037 eV a copy on average over 69 counts (11% of their mean change with coverage), and 0.23 at worst.", "In 54 random cases with no spin in the narrower cells, VASP's r²SCAN+rVV10 gave the changes in a copy's mean energy with coverage within 0.011 eV of this program's on average (2.4% of their mean size), and 0.05 eV at worst."], "search": "At each count the learned potential PET-MAD began 64 to 96 relaxations, of ordered and random arrangements and of changes to the lowest. Another learned potential also ranked the lowest, with short anneals. DFT relaxed up to 4 of each count, and a lower one may exist.", "reaction": "NO(g) → NO*", "how_to_read": "A further copy's energy is the mean for those added since the row before. Structures have z from the clean slab's highest atom. Only the last listed copy vibrates, with everything else still, and it needn't be a typical one.", "clean_face_in_rev-vdW-DF2": {"sides_Å": [[12.09, 0.0], [0.0, 12.09]], "repeats_of_its_smallest_cell": 4, "work_function_eV": 4.06, "highest_atoms_Å": "Al 0.95 2.08 -2.29; Al 0.95 8.12 -2.29; Al 6.99 2.08 -2.29; Al 6.99 8.12 -2.29; Al 2.08 5.10 -2.29; Al 2.08 11.14 -2.29; Al 8.12 5.10 -2.29; Al 8.12 11.14 -2.29; Al 3.97 0.94 -2.29; Al 3.97 6.99 -2.29; Al 10.01 0.95 -2.29; Al 10.01 6.99 -2.29; Al 5.10 3.97 -2.29; Al 5.10 10.01 -2.29; Al 11.14 3.97 -2.29; Al 11.14 10.01 -2.29; Cu 3.02 3.02 -0.98; Cu 3.02 9.07 -0.98; Cu 9.07 3.02 -0.98; Cu 9.07 9.07 -0.98; Cu 0.00 0.00 -0.98; Cu 0.00 6.04 -0.98; Cu 6.05 0.00 -0.98; Cu 6.04 6.05 -0.98; Al 3.95 5.12 0.00; Al 3.95 11.16 0.00; Al 9.99 5.12 0.00; Al 9.99 11.16 0.00; Al 5.12 2.09 0.00; Al 5.12 8.14 0.00; Al 11.16 2.09 0.00; Al 11.16 8.14 0.00; Al 0.93 3.95 0.00; Al 0.92 9.99 0.00; Al 6.97 3.95 0.00; Al 6.97 9.99 0.00; Al 2.10 0.93 0.00; Al 2.10 6.97 0.00; Al 8.14 0.93 0.00; Al 8.14 6.97 0.00"}, "layers": [{"copies": 1, "per_nm²": 0.7, "each_further_copy_eV": {"rev-vdW-DF2": -3.35, "r²SCAN+rVV10": -3.43, "optB88-vdW": -3.49, "RPBE": -2.67, "range": "0.82 eV, 25% of their mean size (0.14 eV without RPBE)", "signs": "agree"}, "in_rev-vdW-DF2": {"copies_by_their_bonds": {"N to 2 Al; O to 1 Al": 1}, "bonds_to_the_slab_Å": {"N–Al": "1.86", "O–Al": "1.79"}, "mean_bader_charge_e": -2.28, "work_function_eV": 4.41, "largest_move_of_a_slab_atom_Å": 0.37, "the_last_copy's_wavenumbers_cm-1": "171 225 396 512 596 769", "structure_Å": "N 3.21 6.23 1.18; O 4.18 7.21 1.71"}}, {"copies": 4, "per_nm²": 2.7, "each_further_copy_eV": {"rev-vdW-DF2": -3.32, "r²SCAN+rVV10": -3.39, "optB88-vdW": -3.46, "RPBE": -2.61, "range": "0.85 eV, 27% of their mean size (0.14 eV without RPBE)", "signs": "agree"}, "mean_of_all_copies_eV": {"rev-vdW-DF2": -3.32, "r²SCAN+rVV10": -3.4, "optB88-vdW": -3.47, "RPBE": -2.62}, "in_rev-vdW-DF2": {"copies_by_their_bonds": {"N to 2 Al; O to 1 Al": 3, "N to 3 Al; O to 1 Al": 1}, "bonds_to_the_slab_Å": {"N–Al": "1.85 to 2.02", "O–Al": "1.77 to 1.78"}, "to_the_nearest_other_copy_Å": "3.47 to 4.71", "mean_bader_charge_e": -2.29, "work_function_eV": 5.39, "largest_move_of_a_slab_atom_Å": 0.7, "the_last_copy_is_bonded": "N to 2 Al; O to 1 Al", "the_last_copy's_wavenumbers_cm-1": "162 214 368 513 665 774", "structure_Å": "N 9.14 0.28 1.15; O 10.14 1.20 1.71; N 3.14 0.23 1.15; O 4.12 1.17 1.70; N 9.61 6.39 1.05; O 8.39 6.61 1.88; N 0.05 8.76 1.13; O 1.06 7.84 1.69"}}, {"copies": 6, "per_nm²": 4.1, "mean_of_all_copies_eV": {"rev-vdW-DF2": -3.78, "r²SCAN+rVV10": -3.88, "optB88-vdW": -3.99, "RPBE": -2.89}, "in_rev-vdW-DF2": {"copies_by_their_bonds": {"N to 2 Al; O to 2 Al": 6}, "bonds_to_the_slab_Å": {"N–Al": "1.85 to 1.89", "O–Al": "1.85 to 1.93"}, "to_the_nearest_other_copy_Å": "3.15 to 3.31", "mean_bader_charge_e": -2.49, "work_function_eV": 4.88, "largest_move_of_a_slab_atom_Å": 1.09, "the_last_copy's_wavenumbers_cm-1": "229 310 387 471 632 683", "structure_Å": "N 2.29 6.04 1.26; O 3.81 6.02 1.26; N 8.30 0.08 1.19; O 9.84 0.04 1.28; N 8.36 6.03 1.19; O 9.89 6.09 1.21; N 0.07 2.30 1.14; O 0.01 3.83 1.28; N 5.23 2.97 1.15; O 6.76 3.01 1.18; N 5.97 9.81 1.18; O 5.99 8.29 1.22"}}, {"copies": 8, "per_nm²": 5.5, "mean_of_all_copies_eV": {"rev-vdW-DF2": -3.96, "r²SCAN+rVV10": -4.09, "optB88-vdW": -4.16, "RPBE": -3.07}, "in_rev-vdW-DF2": {"copies_by_their_bonds": {"N to 2 Al; O to 2 Al": 8}, "bonds_to_the_slab_Å": {"N–Al": "1.85 to 1.87", "O–Al": "1.86 to 1.88"}, "to_the_nearest_other_copy_Å": "3.11 to 3.25", "mean_bader_charge_e": -2.49, "work_function_eV": 5.29, "largest_move_of_a_slab_atom_Å": 0.98, "the_last_copy's_wavenumbers_cm-1": "227 322 410 480 656 718", "structure_Å": "N 12.11 9.79 1.23; O 12.07 8.27 1.21; N 6.04 8.34 1.19; O 6.03 9.86 1.25; N -0.02 2.30 1.23; O -0.05 3.83 1.22; N 6.10 3.76 1.18; O 6.04 2.24 1.25; N 9.10 6.78 1.19; O 9.11 5.24 1.22; N 2.35 12.11 1.23; O 3.87 12.10 1.25; N 2.27 6.05 1.20; O 3.78 6.04 1.22; N 8.32 12.09 1.20; O 9.83 12.08 1.24"}}, {"copies": 10, "per_nm²": 6.8, "mean_of_all_copies_eV": {"rev-vdW-DF2": -3.82, "r²SCAN+rVV10": -3.97, "optB88-vdW": -4.02, "RPBE": -2.89}, "in_rev-vdW-DF2": {"copies_by_their_bonds": {"N to 2 Al; O to 2 Al": 8, "N to 2 Al and 1 Cu; O to 2 Al": 2}, "bonds_to_the_slab_Å": {"N–Al": "1.82 to 1.90", "N–Cu": "1.94", "O–Al": "1.84 to 1.89"}, "to_the_nearest_other_copy_Å": "2.64 to 3.01", "mean_bader_charge_e": -2.48, "work_function_eV": 5.14, "largest_move_of_a_slab_atom_Å": 1.2, "the_last_copy_is_bonded": "N to 2 Al; O to 2 Al", "the_last_copy's_wavenumbers_cm-1": "200 312 411 536 705 736", "structure_Å": "N 8.32 0.07 1.09; O 9.80 -0.02 1.47; N 2.23 6.10 1.18; O 3.75 6.08 1.37; N 2.48 12.01 0.95; O 3.93 12.08 1.50; N 6.25 8.31 1.33; O 6.25 9.83 1.38; N 0.25 2.23 1.33; O 0.22 3.74 1.38; N 9.70 2.95 0.72; O 8.35 3.06 1.40; N 5.82 3.78 1.24; O 5.82 2.26 1.36; N 3.62 9.08 0.73; O 2.28 9.08 1.42; N 9.80 5.99 1.23; O 8.28 6.00 1.33; N 11.82 9.83 1.34; O 11.84 8.31 1.35"}}], "denser_layers": "With 11 copies PET-MAD's relaxations left no such layer: a copy broke up (25 starts); two copies came within bonding distance (7 starts). DFT didn't try that count. So the last row is where the search ended, and a real layer may saturate before or after it.", "unevenness": "In rev-vdW-DF2 these counts lie above patches of a thinner and a denser layer: 4 (2.55 eV a cell), 6 (1.06 eV a cell). Either the copies gather into islands, or the denser layer rebuilds the face, or the cell or the search missed a lower arrangement.", "lower_structures": ["In rev-vdW-DF2, with 1 in the cell, a start in which a copy broke up ended 2.65 eV a cell lower, so that layer is at best metastable."], "whether_the_methods_agree_on_further_copies": {"margin_eV": 0.05, "on_each_member's_sign": {"agree": 2, "disagree": 0}, "on_each_pair's_order": {"agree": 0, "disagree": 0, "too_close_to_tell": 1}}, "doubts": ["Some of these results are doubtful; see the notes after them."], "notes_on_the_results": {"doubts": ["With 6, 8, 10 in the cell, atoms of the slab move by up to 1.2 Å, which the listed structures don't show. So those energies include a lifting of atoms or a rebuilding of the face, which wasn't searched for itself. They can lie several eV a cell above the lowest, so no further copy's energy is listed between such a row and the next."]}, "run_times": ["a search for a fragment's layers with the learned potential PET-MAD (112 atoms): 2,769 s on 16 vCPUs (AMD EPYC).", "anneals by molecular dynamics, and relaxations with a learned potential, and not DFT, 5 runs (90 to 108 atoms): 91 to 124 s each on one shared H100.", "relaxations with a learned potential, and not DFT, 5 runs (90 to 108 atoms): 1 to 4 s each on one shared H100.", "rev-vdW-DF2 relaxation of a slab in our DFT code, 20 runs (88 to 108 atoms): 45 to 200 s each on 16 vCPUs (AMD EPYC).", "rev-vdW-DF2 single point on a slab in our DFT code, with a search for lower electronic states, 7 runs (88 to 108 atoms): 23 to 265 s each on 16 vCPUs (AMD EPYC).", "r²SCAN+rVV10 single point on a slab in our DFT code, with a search for lower electronic states, 6 runs (88 to 108 atoms): 96 to 160 s each on 16 vCPUs (AMD EPYC).", "optB88-vdW single point on a slab in our DFT code, with a search for lower electronic states, 6 runs (88 to 108 atoms): 29 to 38 s each on 16 vCPUs (AMD EPYC).", "RPBE single point on a slab in our DFT code, with a search for lower electronic states, 6 runs (88 to 108 atoms): 23 to 31 s each on 16 vCPUs (AMD EPYC).", "rev-vdW-DF2 force constants of an adsorbate by finite differences in our DFT code, 5 runs (90 to 108 atoms): 221 to 445 s each on 16 vCPUs (AMD EPYC, Intel Xeon)."]}